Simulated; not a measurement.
{"formula": "Ba2SnSe2S2", "space_group": "P2_1/m", "property": "spin–orbit splittings at the band edges", "method": {"name": "r²SCAN with spin–orbit coupling", "program": "dft", "known_error": "In our tests on 11 semiconductors with no atom heavier than tellurium, r²SCAN's split-off energies were typically 5% under the measured ones (in Carrier and Wei, arXiv:cond-mat/0403409), while its gaps are usually too narrow, and its spin splittings have had only one test against measurement (Sakano et al., arXiv:1205.3005)."}, "notes": ["The bands, and so the gap, were made self-consistent with spin–orbit coupling, with no atom moved.", "The crystal has an inversion, which with time reversal keeps every level twofold, so no band's spins are split.", "The remaining notes are on the crystal's structure and ground state.", "The gap in r²SCAN+rVV10 is typically 20 to 30% too narrow, by our tests."], "values": {"r²SCAN_gap_without_the_coupling_eV": 2.1, "r²SCAN_gap_with_the_coupling_eV": 2.07, "valence_top_at": "Γ", "conduction_bottom_at": "Γ", "valence_spin_splitting_meV": 0, "valence_spin_splitting_coefficient_α_eV_Å": 0, "conduction_spin_splitting_meV": 0, "conduction_spin_splitting_coefficient_α_eV_Å": 0}, "structure": {"cell": {"a": 7.283, "b": 6.977, "c": 8.894, "beta": 108.18}, "sites": [["Ba", "2e", 0.2187, 0.25, 0.0555], ["Ba", "2e", 0.2428, 0.25, 0.5591], ["Sn", "2e", 0.7717, 0.25, 0.197], ["Se", "2e", 0.587, 0.25, 0.3917], ["Se", "2e", 0.5947, 0.25, 0.906], ["S", "4f", 0.0025, 0.0096, 0.7434]], "relaxed_in": "r²SCAN+rVV10", "starting_structure": "a guess, made by putting other elements into another crystal's structure, and relaxing or resizing it with learned potentials"}, "ground_state": {"method": "r²SCAN+rVV10", "program": "dft", "energy_above_hull_meV_per_atom": 0, "magnetic_order": "none"}, "notes_on_the_results": {"notes": ["Without the coupling, neither edge is a threefold level that lies clear of the other bands, so no split-off energy is given."]}, "run_times": {"this_property": ["r²SCAN single point (14 atoms, 24 k-points): 14 s on 4 vCPUs (AMD EPYC).", "r²SCAN single point (14 atoms, 96 k-points): 12 s on 16 vCPUs (AMD EPYC).", "r²SCAN single point with band energies (14 atoms, 24 k-points, bands at 73 k-points): 17 s on 16 vCPUs (AMD EPYC).", "r²SCAN single point with band energies (14 atoms, 24 k-points, bands at 11 k-points): 21 s on 4 vCPUs (AMD EPYC).", "r²SCAN+SOC single point with band energies (14 atoms, 24 k-points, with a search for the band edges over many further k-points): 25 s on 16 vCPUs (AMD EPYC).", "Together these used 17 vCPU-minutes."]}}